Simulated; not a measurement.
{"formula": "BaAg2In", "space_group": "P6_3/mmc", "property": "Bader charges", "method": {"name": "r²SCAN, with Bader's analysis of the density", "program": "our DFT code", "known_error": "In our tests on over 100 crystals, our DFT code's and VASP's mean charges of an element differed by 0.01 e in the median, and by about 0.3 e at most, in perchlorates, where our DFT code's match a calculation with all the electrons."}, "notes": ["A Bader charge is not an oxidation state: in a salt it's usually smaller, and in an alloy it also counts how the atoms share the space.", "Our own script averages the atoms' charges, and gives any maximum of the density on a bond between two like atoms of a non-metal or metalloid to those atoms.", "Electrons between the atoms, as in an electride, count as an atom's unless the density has a maximum there."], "values": {"mean_charges_e": {"Ba": 1.27, "Ag": -0.57, "In": -0.14}, "mean_basin_volumes_Å3": {"Ba": 31.3, "Ag": 26.9, "In": 30.5}}, "structure": {"cell": {"a": 4.844, "c": 11.379}, "sites": [["Ba", "2c", "1/3", "2/3", 0.25], ["Ag", "4f", "1/3", "2/3", 0.5441], ["In", "2a", 0, 0, 0]], "relaxed_in": "r²SCAN", "starting_structure": "a calculated one from the Alexandria database"}, "ground_state": {"method": "r²SCAN", "program": "our DFT code", "energy_above_hull_meV_per_atom": 48, "magnetic_order": "none"}, "run_times": {"this_property": ["Our DFT code, r²SCAN single point with Bader charges (8 atoms, 500 k-points): 26 s on 4 vCPUs (Intel Xeon)."]}}